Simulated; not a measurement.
{"formula": "BeCl2", "space_group": "I4_1/acd", "property": "spin–orbit splittings at the band edges", "method": {"name": "r²SCAN with spin–orbit coupling", "program": "dft", "known_error": "In our tests on 11 semiconductors with no atom heavier than tellurium, r²SCAN's split-off energies were typically 5% under the measured ones (in Carrier and Wei, arXiv:cond-mat/0403409), while its gaps are usually too narrow, and its spin splittings have had only one test against measurement (Sakano et al., arXiv:1205.3005)."}, "notes": ["The bands, and so the gap, were made self-consistent with spin–orbit coupling, with no atom moved.", "The crystal has an inversion, which with time reversal keeps every level twofold, so no band's spins are split.", "The remaining notes are on the crystal's structure and ground state.", "The gap of a halide in r²SCAN is typically 25 to 35% too narrow, by our tests."], "values": {"r²SCAN_gap_without_the_coupling_eV": 7.05, "r²SCAN_gap_with_the_coupling_eV": 7.04, "valence_top_at": "Γ", "conduction_bottom_at": "Γ", "valence_spin_splitting_meV": 0, "valence_spin_splitting_coefficient_α_eV_Å": 0, "conduction_spin_splitting_meV": 0, "conduction_spin_splitting_coefficient_α_eV_Å": 0}, "structure": {"origin_choice": 2, "cell": {"a": 10.841, "c": 18.035}, "sites": [["Be", "32g", 0.0844, 0.125, 0.311], ["Cl", "16d", 0, 0.25, 0.0061], ["Cl", "16e", 0.1809, 0, 0.25], ["Cl", "32g", 0.0394, 0.0356, 0.8755]], "relaxed_in": "r²SCAN", "starting_structure": "a measured one from the Crystallography Open Database"}, "ground_state": {"method": "r²SCAN", "program": "dft", "energy_above_hull_meV_per_atom": 0, "magnetic_order": "none"}, "notes_on_the_results": {"notes": ["Without the coupling, neither edge is a threefold level that lies clear of the other bands, so no split-off energy is given."]}, "run_times": {"this_property": ["r²SCAN+SOC single point with band energies (48 atoms, 16 k-points, with a search for the band edges over many further k-points): 61 s on 16 vCPUs (AMD EPYC)."]}}